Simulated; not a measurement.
{"formula": "CeRh2Sn", "space_group": "Amm2", "property": "optical response and colour of a metal", "method": {"name": "r²SCAN", "program": "dft", "known_error": "In our tests on 21 metals, its reflectance near 633 nm missed the measured one by 4 percentage points in the median, but by 19 to 28 in copper, TiN and AuAl₂, and in an earlier test by 38 in VN."}, "notes": ["The spectrum is that of independent particles, without local fields or spin–orbit coupling. The free electrons' damping isn't calculated, but taken as 0.1 eV. The transitions between bands are smeared by 0.1 eV, and their lifetimes, which would smooth peaks and dips, are left out.", "A reflectance is a flat surface's at normal incidence, and the colour is that of its mirror reflection in daylight. They and ε are means over polarisations. The film is free-standing and has that mean ε, and the sunlight is AM1.5G. The sphere is far smaller than the wavelength, and a value for a range is a mean over photon energy.", "Correlation, which makes the electrons of a narrow f band heavier, is left out, so the real plasma energies are probably lower. r²SCAN misplaces the f levels of Ce, so the transitions from or to them are unreliable.", "The lowest plasmon is taken as the first energy at which ε₁ rises through zero with an ε₂ under 2, or under 5 if that zero is sharp. The strongest peak of energy loss can lie far higher. Over 8 eV ε₁ often grazes zero, so the plasmon can be many eV wide, and another zero could have counted. Its energy hasn't been tested against measurement.", "The remaining notes are on the crystal's structure and ground state.", "r²SCAN leaves the 4f electron of trivalent Ce at the Fermi level, which can make an insulator a metal. A partly filled 4f shell has several states in r²SCAN, and a calculation can end in one that is up to 0.1 eV per atom above the lowest."], "values": {"unscreened_plasma_energy_of_free_electrons_eV": 1.57, "least_unscreened_plasma_energy_over_polarisations_eV": 1.3, "polarisation_of_plasmon_and_onset": "along b", "lowest_plasmon_eV": 10.5, "interband_onset_eV": null, "reflectance_percent": {"450 nm": 57, "550 nm": 57, "633 nm": 56, "650 nm": 56}, "permittivity_at_633_nm": {"ε1": 13, "ε2": 29}, "interband_ε2": {"0.5 eV": 21, "0.75 eV": 29, "1 eV": 39, "1.25 eV": 33, "1.5 eV": 27, "2 eV": 30, "3 eV": 21, "5 eV": 8.9}, "colour_CIELAB": {"L*": 80, "a*": -1, "b*": 0, "C*": 1}, "sunlight_absorbed_by_an_opaque_piece_percent": 43, "daylight_through_a_10_nm_film_percent": 14, "width_of_hyperbolic_range_eV": 0.0, "absorption_of_a_small_sphere_in_water_um2_per_um3": {"400 to 700 nm": 9.6, "700 to 1350 nm": 2.9}, "mean_interband_ε2_from_800_to_2500_nm": 31}, "structure": {"cell": {"a": 4.208, "b": 3.72, "c": 9.866}, "sites": [["Ce", "2a", 0, 0, 0], ["Rh", "2a", 0, 0, 0.2567], ["Rh", "2b", 0.5, 0, 0.4379], ["Sn", "2b", 0.5, 0, 0.7135]], "relaxed_in": "r²SCAN", "starting_structure": "a guess, made by putting other elements into another crystal's structure, and relaxing or resizing it with learned potentials"}, "ground_state": {"method": "r²SCAN", "program": "dft", "energy_above_hull_meV_per_atom": 0, "magnetic_order": "none"}, "notes_on_the_results": {"notes": ["The free electrons' plasma energy is 1.57 eV (1.6 along a, 1.8 along b and 1.3 along c). The plasmon is given for light polarised along b, where the crystal conducts best. That polarisation's ε₁ first rises through zero at 0.21 eV, but with an ε₂ of 70 that is too damped to count as a plasmon. The lowest zero that is sharp, or has little loss, is the plasmon at 10.50 eV.", "Up to 8 eV, the mean ε₂ of the transitions between bands has a local peak of 39 at 1.0 eV. For light polarised along b, the ε₂ of the transitions between bands is already over 1 at 0.3 eV, the lowest energy that is looked at, so no onset is given. A clear window, in which it stays under 1 just above the plasmon, is looked for only where the plasmon lies under 5 eV.", "At 633 nm, depending on the polarisation, it reflects 56% along a, 59% along b and 54% along c, a contrast of 5 points.", "The absorption of a small sphere of it in water has no strong, clear peak between 0.5 and 5 eV, but rises to 60 μm² per μm³ by 5 eV. The sphere's plasmon needs ε₁ near −3.5 and a small ε₂.", "From 2.45 eV to 3.14 eV, ε₁ is negative for one polarisation and positive for another, and that is the widest of several such stretches. But to count as hyperbolic it has to be larger in size than ε₂ in both, and no such range is 0.05 eV wide. Within that stretch it comes nearest at 3.00 eV, where ε is −2.6 + 15i along a, −0.48 + 23i along b and 4.1 + 25i along c."]}, "run_times": {"this_property": ["r²SCAN single point with independent-particle optics (4 atoms, 750 k-points, 77 bands, k·p interpolation between the k-points): 44 s on 4 vCPUs (AMD EPYC)."]}}